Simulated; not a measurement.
{"formula": "Rb2V3O8", "space_group": "P4bm", "property": "magnetic ordering temperature, exchange couplings and magnons", "method": {"name": "r²SCAN+U (U = 1 eV on V) fit to collinear orders' energies, with a classical Monte Carlo", "program": "The DFT code and UppASD 6.0.2", "known_error": "On oxides and fluorides with a U it was mostly too low, and came within a quarter of the measured ordering temperature for 7 of 9 in our first test but only 1 of 11 in a second, where it gave 0.1 to 2 times the measured one, and it was far too high for a ferromagnetic iodide."}, "notes": ["These values belong to the calculated collinear order, which may well not be the real one, and another order would have others.", "The couplings are from the energies of collinear orders, with the relaxed crystal held. 13 runs were made, in cells of up to 52 atoms. The k-meshes have 12 to 24 points.", "The Curie–Weiss temperature is much rougher than an ordering temperature, and can have the wrong sign where couplings compete.", "A coupling's neighbours are the number of such pairs that an atom of its first site has, on average.", "With the same couplings, quantum spins S would have mean-field and Curie–Weiss temperatures (S + 1)/S times as large as these classical ones.", "With a U the couplings and magnons may still be too strong. Classical spins order too low, which can hide that in the temperature.", "An element's sites are numbered as they come in the structure.", "The remaining notes are on the crystal's structure and ground state.", "r²SCAN+U can choose the wrong magnetic order, or give one to a crystal that really has none.", "A U can give moments to a compound with one d electron that really has none, as it does the metal SrVO₃, and VO₂, whose ions really pair."], "caution": "The crystal's structure or ground state is in some doubt; see the notes after the results.", "values": {"curie_temperature_K": 0.89, "mean_field_temperature_K": 1.6, "curie_weiss_temperature_K": 1.6, "model_keeps_the_order": true, "magnon_bandwidth_meV": 1.7, "spin_wave_stiffness_meV_Å2": 2.5, "exchange_stiffness_pJ_per_m": 0.0, "mean_spins_with_what_they_induce_μB": {"V1": 1.0}, "chief_couplings": [{"pair": "V1–V1", "distance_Å": 6.29, "neighbours": 4, "J_meV": 0.1}, {"pair": "V1–V1", "distance_Å": 8.43, "neighbours": 8, "J_meV": 0.0}]}, "structure": {"cell": {"a": 8.898, "c": 5.614}, "sites": [["Rb", "4c", 0.1698, 0.6698, 0], ["V", "2a", 0, 0, 0.4695], ["V", "4c", 0.3664, 0.8664, 0.4749], ["O", "2a", 0, 0, 0.7546], ["O", "2b", 0.5, 0, 0.3594], ["O", "4c", 0.3703, 0.8703, 0.7655], ["O", "8d", 0.085, 0.1929, 0.3672]], "relaxed_in": "r²SCAN+U (U = 1 eV on V)", "starting_structure": "a calculated one from the Materials Project"}, "ground_state": {"method": "r²SCAN+U", "program": "dft", "energy_above_hull_meV_per_atom": 0, "magnetic_order": "ferromagnetic", "kind_of_order_is_decided_in_this_method": false}, "notes_on_the_results": {"notes": ["They are fitted to E = −Σ J e·e over pairs of unit vectors, so a positive J favours parallel spins. There are 4 couplings, out to 8.9 Å, which take in those of longer bonds. Of the couplings, 2 are too small to tell from none, and taken as none. The fit misses the energies by 0.00 meV per spin, where those energies span 0.42 meV per spin.", "All of one atom's couplings add up to: V1 +0.42 meV.", "In the model this order is stable against every small turn, so no spiral, canting or other order lies lower.", "The magnons are from linear spin-wave theory without anisotropy. Their stiffness is the geometric mean of three principal values that run from 0.23 to 8.3 meV Å².", "The remaining notes are on the crystal's structure and ground state.", "The magnetic order is undecided, since the lowest states are too close to rank with confidence."]}, "run_times": {"this_property": ["r²SCAN+U single point, 2 runs (26 atoms, 24 k-points, spin-polarised): 35 to 48 s each on 4 vCPUs (AMD EPYC).", "r²SCAN+U single point, 11 runs (52 atoms, spin-polarised): from 25 s to 49 s (both of those: 16 k-points) on 16 vCPUs (AMD EPYC), summing to 6.4 min.", "UppASD, classical Heisenberg Monte Carlo temperature scan with the model's ground state and spin waves (2 spins and 12 couplings per cell, supercells of some thousands of spins): 25 s on 16 vCPUs (AMD EPYC).", "Together these used 1.9 vCPU-hours."]}}